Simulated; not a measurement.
{"formula": "Tl2AgF8", "space_group": "C2/m", "property": "band gap", "method": {"name": "HSE06, without phonons or spin–orbit coupling, but for the values that name the coupling", "program": "dft", "known_error": "We have no test on such magnets, and in our tests on 44 magnetic insulators of 3d metals HSE06 missed the measured gap by 0.7 eV on average."}, "notes": ["Whether the gap is direct is judged in the zone of the magnetic cell, which is twice as large as the crystal's primitive cell and folds its bands.", "That is with the moments along c, and is only an estimate, since a magnet's band edges may be other states in the two methods.", "The remaining notes are on the crystal's structure and ground state.", "r²SCAN can choose the wrong magnetic order, or give one to a crystal that really has none."], "values": {"band_gap_eV": 2.56, "gap_type": "indirect", "least_direct_gap_eV": 2.79, "band_gap_with_spin_orbit_eV": 2.55, "sizes_of_the_largest_moments_within_atomic_spheres_μB": {"Ag": 0.62}}, "structure": {"cell": {"a": 9.355, "b": 6.802, "c": 5.157, "beta": 102.03}, "sites": [["Tl", "4i", 0.3206, 0, 0.5636], ["Ag", "2a", 0, 0, 0], ["F", "4i", 0.124, 0, 0.7217], ["F", "4i", 0.445, 0, 0.2446], ["F", "8j", 0.1681, 0.2002, 0.2685]], "relaxed_in": "r²SCAN", "starting_structure": "a calculated one from the Alexandria database"}, "ground_state": {"method": "r²SCAN", "program": "dft", "energy_above_hull_meV_per_atom": 38, "band_gap_eV": 0.86, "band_gap_with_spin_orbit_eV": 0.85, "magnetic_order": "antiferromagnetic"}, "notes_on_the_results": {"notes": ["The gap with spin–orbit coupling is HSE06's, less the 0.01 eV that the coupling takes from the gap in r²SCAN on this structure."]}, "run_times": {"this_property": ["HSE06 single point with band energies (22 atoms, 3×3×3 k-mesh, bands at 6 k-points, spin-polarised): 74 s on 16 vCPUs (Intel Xeon)."]}}